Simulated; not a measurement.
{"material": "amorphous Si₆₇Al₃₃ oxynitride with 38% N", "nominal_atomic_percent": {"Al": 12.98, "N": 23.05, "O": 37.61, "Si": 26.36}, "how_its_cells_were_made": "The learned potential PET-MAD-S 1.6 cooled 6 melts of about 100 atoms (starting temperature 3600 to 4400 K) at 80 to 96 K/ps, with its pressure corrected to DFT's, to 45% of their starting temperature, and then to 300 K in a few ps. VASP, in r²SCAN+rVV10 without spin, then relaxed each glass's atoms and volume at 0 K. Springs kept the hot anions from pairing. So fast a quench leaves more disorder than a real glass has, and the composition may really crystallise or unmix.", "cell": "Number 6 of 6. One cell's values scatter about the glass's.", "atoms_in_the_cell": {"Al": 13, "N": 23, "O": 39, "Si": 27}, "structure": {"method": "A learned potential's quench, last relaxed in r²SCAN+rVV10 by our DFT code.", "cubic_cell_side_angstrom": 10.588, "positions_angstrom": {"Al": [[7.39, 6.97, 4.24], [7.66, 1.62, 2.04], [4.3, 4.66, 8.55], [1.06, 3.9, 9.85], [1.89, 5.19, 1.75], [3.6, 3.98, 4.53], [1.04, 8.23, 1.95], [1.96, 2.19, 1.97], [2.54, 1.05, 8.24], [6.51, 9.74, 9.19], [0.16, 2.66, 6.81], [3.5, 2.84, 10.51], [2.91, 10.52, 0.91]], "N": [[8.22, 9.12, 9.44], [1.11, 6.57, 3.04], [7.73, 2.98, 8.82], [6.49, 1.95, 6.52], [0.4, 9.5, 8.75], [10.2, 4.3, 3.12], [3.99, 0.76, 7.14], [0.99, 5.77, 0.08], [5.0, 3.39, 9.67], [9.25, 5.94, 1.55], [7.78, 10.51, 4.97], [3.37, 5.92, 0.93], [9.05, 0.38, 2.44], [6.49, 9.83, 7.32], [0.82, 9.51, 3.19], [8.7, 8.01, 6.8], [9.92, 3.41, 0.3], [5.85, 6.77, 5.36], [2.86, 8.03, 4.68], [1.08, 1.09, 7.11], [5.04, 0.89, 4.47], [0.44, 9.13, 5.8], [0.77, 1.81, 3.34]], "O": [[0.75, 3.67, 5.53], [4.42, 6.33, 9.18], [5.91, 0.9, 9.05], [9.35, 6.86, 4.46], [3.96, 9.96, 2.2], [3.52, 1.63, 1.2], [3.17, 2.6, 5.38], [5.32, 8.96, 4.18], [2.27, 7.58, 9.1], [4.73, 6.78, 2.98], [2.14, 8.86, 0.69], [2.79, 10.36, 9.56], [7.25, 4.58, 6.5], [1.19, 0.66, 1.24], [2.56, 4.83, 9.0], [3.07, 5.55, 4.93], [7.06, 2.4, 3.74], [4.67, 4.7, 6.9], [2.29, 2.39, 9.31], [6.59, 0.02, 2.6], [2.58, 0.11, 4.87], [7.48, 5.34, 3.64], [9.42, 6.66, 9.28], [2.28, 3.85, 3.21], [9.43, 1.07, 9.71], [9.22, 10.5, 7.36], [5.43, 4.15, 4.56], [9.05, 2.63, 6.43], [6.89, 6.92, 8.71], [10.35, 8.13, 0.75], [0.75, 6.56, 5.84], [6.85, 1.73, 0.53], [5.39, 4.37, 2.12], [10.5, 3.33, 8.49], [6.04, 6.49, 0.65], [2.03, 3.57, 0.83], [7.83, 8.36, 3.27], [7.82, 3.53, 1.95], [5.37, 8.71, 9.96]], "Si": [[9.3, 2.7, 9.51], [4.89, 5.89, 1.64], [5.83, 5.15, 5.91], [6.63, 1.32, 4.95], [6.62, 4.05, 3.2], [1.92, 6.61, 4.68], [7.99, 9.94, 3.32], [5.68, 7.14, 9.8], [5.08, 10.26, 3.27], [0.18, 0.41, 2.6], [8.35, 7.63, 8.55], [6.36, 2.42, 9.76], [9.46, 10.17, 9.12], [1.8, 9.01, 9.65], [10.02, 6.01, 3.12], [0.72, 3.33, 3.99], [2.62, 6.21, 9.97], [3.66, 1.1, 5.5], [5.63, 0.72, 7.39], [9.28, 4.2, 1.62], [0.32, 10.22, 7.11], [1.75, 9.37, 4.6], [10.1, 6.63, 0.2], [10.11, 7.64, 5.81], [7.93, 9.68, 6.49], [7.67, 3.09, 7.08], [4.58, 7.54, 4.42]]}}, "density": {"method": "The volume that VASP's r²SCAN+rVV10 gave after the learned potential's quench.", "known_error": "It was 4% from the measured density (root mean square) in 45 oxide glasses and dense films.", "g_per_cm3": 2.87}, "thermal_conductivity": {"method": "Calculated by the harmonic theory of Allen and Feldman, in r²SCAN+rVV10 without spin, by our plane-wave PAW DFT code. That relaxed the cell's atoms again at its volume, to 0.003 eV/Å, and found its force constants by perturbation theory, at 500 eV and Γ. They were interpolated to 4×4×4 wavevectors, with the long-ranged forces of the Born charges. A mode's diffusivity sums its couplings to the others by the heat flux, and we gave that sum's delta function a Gaussian's standard deviation of 1.6 meV, which is four spacings of the lower half of the modes. The modes have Bose–Einstein statistics, and the structure is frozen at every temperature. Anharmonicity, the long free paths of sound waves, any electrons' heat and a film's interfaces are left out.", "known_error": "It usually reads low, and it failed its check on films. For about 55 bulk oxide glasses at room temperature, it gave a median 0.8 of the measured value, and 0.65 to 1.1 for eight in ten. About a quarter of those were measured as diffusivities, which we multiplied by our own heat capacities. For 19 oxide and nitride films the median was 0.8 too, but that range was 0.5 to 1.6, and it predicted the changes between one laboratory's films no better than assuming none. In–Zn and In–Ga–Zn oxides read 0.45 to 0.75, and no oxide of Hf or Zr could be checked. Other temperatures are nearly unchecked, and the cold values can be much lower still, as Si₃N₄'s was at 100 K.", "cautions": ["Some of these results are doubtful; see the notes after them."], "at_300_k_w_per_m_k": 1.17, "along_x_y_and_z_at_300_k_w_per_m_k": [1.23, 1.21, 1.08], "by_temperature_w_per_m_k": {"100 K": 0.46, "150 K": 0.716, "200 K": 0.912, "250 K": 1.06, "300 K": 1.17, "400 K": 1.32, "500 K": 1.41, "600 K": 1.47}, "notes_on_the_results": {"cautions": ["In this cell, halving or doubling the Gaussian changes the value at 100 K by 12%."]}}, "dielectric_response": {"method": "Perturbation theory in r²SCAN+rVV10 by our DFT code, on a shifted 2×2×2 mesh, with the ions' part from the harmonic modes at Γ. One soft mode can dominate that part in a cell.", "known_error": "These weren't themselves checked against measurements. In 356 oxide cells both constants were a median 2% above those of a method in VASP, whose static constant erred by about 25% against measured oxides. That one was 1.6 to 1.8 times too high for five of nine films with much La or Zr, and only 0.4 to 0.6 of the four highest measured constants, those of Nb₂O₅, SrTa₂O₆, LaLuO₃ and a bismuth borate.", "electronic_dielectric_constant": 3.05, "static_dielectric_constant": 6.72, "mean_born_charges_e": {"Al": 2.78, "N": -2.17, "O": -1.87, "Si": 3.2}}, "run_times": ["r²SCAN+rVV10 relaxation, perturbation theory with a field and Allen–Feldman sums in our DFT code (102 atoms): 382 s on 16 vCPUs (AMD EPYC)."]}